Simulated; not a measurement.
{"subject": "Segregation of Cl in place of Al to the Σ5 (310)[001] symmetric tilt boundary of IrAl (CsCl type)", "series": ["Guests in place of Al at the Σ5 (310)[001] symmetric tilt boundary of IrAl (CsCl type), in which the guest changes", "Cl in place of Al at the grain boundaries of IrAl (CsCl type), in which the boundary changes"], "method": "Plane-wave PAW r²SCAN, at a cutoff of 570 eV, with no spin–orbit coupling, zero-point energy or entropy. The periodic cell has 156 sites and one guest for every 0.85 nm² of the boundary, 9.0 Å from its images. Its size is fixed, and its second boundary, whose atoms are held, is 12.8 Å away. The learned potential PET-MAD proposed forms at the boundary from 33 starts. r²SCAN relaxed 4 of those forms, mostly the likeliest to be lowest. The perfect crystal, in a cell of 128 sites, was searched likewise. Throughout, the perfect crystal included, the guest replaces one Al atom. It may prefer another sort of site, which isn't compared here. A guest beside a vacancy wasn't tried, and a large one may lie lower there. Relaxations ran to 0.015 eV/Å, looser than the program's default, on 4 k-points with a Gaussian smearing of 0.25 eV. Each energy is a single point on 26 k-points, at a smearing of 0.15 eV, with a search for lower electronic states, extrapolated to no smearing. In those the program solves a few k-points and interpolates to the rest, which isn't its default, and the search's trials take a coarser mesh. The other cells' meshes are about as dense. The other methods are such single points on r²SCAN's lowest structures, scaled to their own volume of IrAl: PBEsol (390 eV, lengths × 0.9984) and RPBE (390 eV, lengths × 1.0128). Neighbours are an element's atoms up to 1.25 times as far as its nearest. A segregation energy is a form's energy less that of the guest's lowest form in the perfect crystal, so a negative one means that the boundary binds it. The perfect crystal's lowest form was also relaxed in r²SCAN in a cell of 432 sites. That changes its lowest energy by -0.22 eV in r²SCAN, and the segregation energies count from there. PBEsol and RPBE take r²SCAN's change. Whether the guest would dissolve or precipitate isn't tested.", "known_errors": "In our tests on 6 cases in conducting compounds, twice the area moved the lowest segregation energy by 0.03 eV on average (3% of the mean size, and at most 0.05 eV), and the change in the work of separation by 0.02 eV on average (2% of the mean size, and at most 0.03 eV). Harder searches on other potentials found a form over 0.05 eV lower, in the bulk or at the boundary, in 1 of 20 random cases, and on the faces in 1 of 20. The wider cells were of NiAl, RuAl and TiN, the searches were in those, ZrN and TaN, and neither had a silicide or an antisite. Perfect IrAl is barely stable against vacancies, and in r²SCAN slightly unstable. ", "lab_check": "Too few measurements could be compared to pass or fail our segregation energies in conducting compounds. Against the only one, a loosely measured free energy in NiAl, r²SCAN bound the guest too strongly, by 438% of the measured size.", "clean_boundary": {"method": "r²SCAN", "crystal": "CsCl type", "sigma": 5, "disorientation_deg": 36.87, "energy_J_m2": 1.369, "excess_volume_A": 0.5, "work_of_separation_J_m2": 3.67, "roomiest_hole_radius_A": 2.25, "roomiest_hole_radius_in_the_bulk_A": 1.67, "repeat_in_coincidence_cells": 1, "found_by": "A search of 1,011 trials on interatomic potentials, ranked by the learned PET-MAD, varied the grains' slide, the boundary's number of atoms and its repeat, at the crystal's composition. r²SCAN relaxed the lowest candidates, and this is the lowest of those that ended soundly, or the simplest that ties with it."}, "in_the_perfect_crystal": [{"form": "in place of Al", "r²SCAN": {"site_without_the_guest": {"neighbours": "8 Ir at a mean 2.59 Å and 6 Al at a mean 2.99 Å", "Voronoi_volume_A3": 13.4}, "guest_to_neighbours_A": {"Ir": [2.71, 2.71, 2.71, 2.71, 2.71, 2.71, 2.71, 2.71], "Al": [2.97, 2.97, 2.97, 2.97, 2.97, 2.97]}, "guest_Voronoi_volume_A3": 14.7, "largest_move_of_the_host_A": 0.12, "guest_Bader_charge_e": -0.51}}], "at_the_boundary": [{"form": "in place of Al, 0.8 Å from the plane", "such_places_per_nm2": 7.06, "r²SCAN": {"site_without_the_guest": {"neighbours": "6 Ir at a mean 2.57 Å and 6 Al at a mean 2.92 Å", "Voronoi_volume_A3": 14.5}, "guest_off_that_site_A": 1.28, "guest_to_neighbours_A": {"Al": [2.24, 2.32], "Ir": [2.34, 2.34]}, "guest_Voronoi_volume_A3": 16.6, "largest_move_of_the_host_A": 0.41, "guest_Bader_charge_e": -0.83, "segregation_energy_eV": -2.59}}, {"form": "in place of Al, on the plane (the roomiest site)", "such_places_per_nm2": 3.53, "r²SCAN": {"site_without_the_guest": {"neighbours": "8 Ir at a mean 2.72 Å and 6 Al at a mean 3.11 Å", "Voronoi_volume_A3": 15.9}, "guest_off_that_site_A": 0.99, "guest_to_neighbours_A": {"Al": [2.33, 2.34], "Ir": [2.68, 2.7, 2.71, 2.72]}, "guest_Voronoi_volume_A3": 17.2, "largest_move_of_the_host_A": 0.13, "guest_Bader_charge_e": -0.78, "segregation_energy_eV": -1.91}}, {"form": "in place of Al, 1.3 Å from the plane", "such_places_per_nm2": 7.06, "r²SCAN": {"site_without_the_guest": {"neighbours": "8 Ir at a mean 2.65 Å and 5 Al at a mean 3.02 Å", "Voronoi_volume_A3": 14.6}, "guest_off_that_site_A": 0.74, "guest_to_neighbours_A": {"Ir": [2.33, 2.34, 2.65, 2.67], "Al": [3.06, 3.06, 3.08, 3.26, 3.35, 3.74]}, "guest_Voronoi_volume_A3": 16.8, "largest_move_of_the_host_A": 0.32, "guest_Bader_charge_e": -0.42, "segregation_energy_eV": -1.34}}, {"form": "in place of Al, 3.1 Å from the plane (the tightest site)", "such_places_per_nm2": 7.06, "r²SCAN": {"site_without_the_guest": {"neighbours": "8 Ir at a mean 2.58 Å and 6 Al at a mean 3.03 Å", "Voronoi_volume_A3": 13.4}, "guest_off_that_site_A": 0.31, "guest_to_neighbours_A": {"Ir": [2.26, 2.26, 2.68, 2.68, 2.73, 2.73], "Al": [2.89, 3.04, 3.04, 3.14, 3.15, 3.19]}, "guest_Voronoi_volume_A3": 14.0, "largest_move_of_the_host_A": 0.11, "guest_Bader_charge_e": -0.35, "segregation_energy_eV": 0.65}}], "lowest_form": {"segregation_energy_eV": {"r²SCAN": -2.59, "PBEsol": -2.04, "RPBE": -2.02}, "agreement": "The methods agree on the sign. In r²SCAN, PBEsol and RPBE the boundary binds the guest. They span 0.57 eV, or 22% of the largest."}, "cohesion": {"method": "The cell is parted at the weakest cut that was found for the clean boundary (others may be as weak) by 13 Å of vacuum, with a dipole correction, and relaxed. The change in the work of separation is the guest's energy on the faces less that in its lowest form at the boundary (Rice and Wang's measure), so a positive one strengthens it and a negative one embrittles it. This is ideal brittle parting, with no plasticity, and it matters only as far as the guest gathers there. r²SCAN relaxed 4 of the potential's forms on the faces.", "lab_check": "Too few measurements could be compared to pass or fail our changes to cohesion in conducting compounds. r²SCAN had the right sign for 0 of 2 guests that mechanical tests find to strengthen NiAl's boundaries, or for 2 of 2 with the guest left where the cut finds it. No other compound was checked.", "with_the_guest_in_its_lowest_form_on_or_just_under_either_face": {"form": "1.5 Å beyond the outermost plane of a face that ends in Al, with one Al site left empty 2.4 Å away", "r²SCAN": {"site_without_the_guest": {"neighbours": "4 Ir at a mean 2.50 Å and 3 Al at a mean 2.90 Å"}, "guest_off_that_site_A": 2.36, "guest_to_neighbours_A": {"Al": [2.24], "Ir": [2.52]}, "largest_move_of_the_host_A": 0.08, "guest_Bader_charge_e": -0.7, "change_in_work_function_eV": 0.28, "segregation_energy_eV": -5.54}, "change_in_work_of_separation_eV_per_guest": {"r²SCAN": -2.94, "PBEsol": -2.64, "RPBE": -3.13}, "at_this_coverage": {"r²SCAN": {"J_m2": -0.55, "percent_of_the_clean_work": -15.1}}, "agreement": "The methods agree on the sign. In r²SCAN, PBEsol and RPBE it lowers the work of separation of the boundary. They span 0.49 eV, or 16% of the largest.", "on_another_form": "In RPBE the change is that of another of r²SCAN's forms there, which lies lower in that method."}, "with_the_guest_left_where_that_cut_finds_it": {"form": "2.2 Å beyond the outermost plane of a face that ends in Al, with one Al site left empty on the other face", "r²SCAN": {"site_without_the_guest": {"neighbours": "4 Ir at a mean 2.51 Å and 3 Al at a mean 2.91 Å"}, "guest_to_neighbours_A": {"Al": [2.14]}, "largest_move_of_the_host_A": 0.19, "guest_Bader_charge_e": -0.85, "change_in_work_function_eV": 0.86, "segregation_energy_eV": -5.42}, "change_in_work_of_separation_eV_per_guest": {"r²SCAN": -2.83, "PBEsol": -2.5, "RPBE": -3.13}, "at_this_coverage": {"r²SCAN": {"J_m2": -0.53, "percent_of_the_clean_work": -14.5}}, "agreement": "The methods agree on the sign. In r²SCAN, PBEsol and RPBE it lowers the work of this parting, which isn't the easiest. They span 0.63 eV, or 20% of the largest."}}, "structure": {"about": "The lowest form at the boundary, relaxed in r²SCAN, in Å, from the guest outwards. The boundary is normal to z.", "cell": [[8.981, 0.0, 0.0], [0.0, 9.467, 0.0], [0.0, 0.0, 25.613]], "atoms": "Cl 0.00 0.00 0.00; Al 0.00 -1.97 1.06; Al 0.00 1.27 1.95; Ir -1.67 -0.73 -1.46; Ir 1.68 -0.73 -1.46; Al 0.00 0.22 -3.19; Al -2.99 1.24 -0.51; Al 2.99 1.24 -0.51; Ir -1.52 -0.74 2.91; Ir 1.52 -0.74 2.92; Al 0.00 -2.62 -2.28; Ir 1.50 2.14 -2.31; Ir -1.50 2.14 -2.31; Al -3.01 -1.66 0.79; Al 3.01 -1.66 0.79; Ir -1.54 3.09 0.88; Ir 1.55 3.09 0.88; Al -2.97 1.17 2.06; Al 2.97 1.17 2.06; Ir 1.50 -3.49 -0.49; Ir -1.50 -3.50 -0.49; Al 0.00 3.93 -1.10; Ir -1.54 -3.56 2.13; Ir 1.54 -3.57 2.13; Al -3.04 0.22 -3.26; Al 3.04 0.22 -3.26; Al -3.02 -2.65 -2.30; Al 3.02 -2.65 -2.30; Ir -1.49 2.11 3.88; Ir 1.49 2.11 3.88; Al 0.00 -2.66 3.89; Ir -4.49 -0.72 -1.30; Al 0.00 0.16 4.77; Ir -1.50 -1.69 -4.22; Ir 1.50 -1.69 -4.22; Al 0.00 4.01 2.79; Al -2.97 4.02 -1.17; Al 2.97 4.02 -1.17; Al 0.00 3.05 -4.17; Ir -4.49 -0.74 2.90; Ir -4.49 2.97 0.81; Ir 1.49 1.14 -5.13; Ir -1.49 1.14 -5.14; Ir -4.49 2.17 -2.29; Al -3.00 -2.64 3.90; Al 3.01 -2.64 3.90; Al -2.99 0.16 4.79; Al 2.99 0.16 4.79; Ir -4.49 -3.53 -0.49; Al -3.02 3.99 2.79; Al 3.03 3.99 2.79; Ir -1.49 -4.53 -3.25; Ir 1.49 -4.53 -3.25; Al -2.97 3.05 -4.17; Al 2.97 3.05 -4.17; Ir -4.49 -3.52 2.09; Al 0.00 -0.77 -6.09; Ir -1.49 -1.72 5.80; Ir 1.50 -1.72 5.80; Al 0.00 -3.60 -5.11; Ir -4.49 2.11 3.87; Ir -4.49 -1.70 -4.23; Al 0.00 3.03 5.78; Ir -1.50 -4.57 4.86; Ir 1.50 -4.57 4.86; Al -2.99 -0.76 -6.11; Al 2.99 -0.76 -6.11; Ir -4.49 1.15 -5.13; Al -2.99 -3.62 -5.12; Al 2.99 -3.62 -5.12; Ir -1.49 1.11 6.70; Ir 1.49 1.11 6.70; Al -2.99 3.02 5.78; Al 2.99 3.02 5.78; Ir -4.49 -4.55 -3.26; Al 0.00 2.03 -7.03; Ir -1.49 3.95 -6.11; Ir 1.49 3.95 -6.11; Ir -4.49 -1.72 5.80; Al 0.00 -3.63 6.72; Ir -1.50 -2.68 -7.02; Ir 1.50 -2.68 -7.02; Al 0.00 -0.78 7.69; Al 2.99 2.04 -7.03; Al -2.99 2.04 -7.03; Ir -4.49 -4.57 4.86; Ir 1.50 0.17 -7.97; Ir -1.50 0.17 -7.97; Ir -4.49 1.11 6.70; Al -2.99 -3.63 6.72; Al 2.99 -3.63 6.72; Al -2.99 -0.78 7.69; Al 2.99 -0.78 7.69; Ir -4.49 3.95 -6.10; Ir 4.49 -2.69 -7.03; Ir 1.50 3.93 7.70; Ir -1.50 3.93 7.70; Al 0.00 2.02 8.62; Al 0.00 -1.75 -8.93; Ir 4.49 0.17 -7.97; Ir -1.50 -2.70 8.61; Ir 1.50 -2.70 8.62; Al 0.00 -4.56 -8.01; Al 2.99 2.02 8.61; Al -2.99 2.02 8.61; Ir 1.50 2.93 -8.93; Ir -1.50 2.93 -8.93; Al 2.99 -1.75 -8.93; Al -2.99 -1.75 -8.93; Ir 1.50 0.15 9.55; Ir -1.50 0.15 9.55; Al 3.00 -4.57 -8.01; Al -2.99 -4.57 -8.01; Ir -4.49 3.93 7.70; Ir 4.49 -2.70 8.61; Al 0.00 1.04 -10.06; Ir 4.49 2.93 -8.93; Al 2.99 1.04 -10.06; Al -2.99 1.04 -10.06; Ir 4.49 0.15 9.55; Al 0.00 -4.58 9.61; Al 0.00 -1.76 10.52; Ir 1.50 -3.67 -9.92; Ir -1.50 -3.67 -9.92; Ir 1.50 -0.89 -10.72; Ir -1.50 -0.89 -10.72; Ir 1.50 2.92 10.52; Ir -1.50 2.92 10.52; Al 2.99 -4.58 9.61; Al -2.99 -4.58 9.61; Al 2.99 -1.76 10.52; Al -2.99 -1.76 10.52; Al 0.00 3.89 -10.71; Ir -4.49 -3.67 -9.93; Ir 4.49 -0.89 -10.72; Al 0.00 1.04 11.64; Al 2.99 3.89 -10.71; Al -2.99 3.89 -10.71; Ir 4.49 2.92 10.52; Al 2.99 1.04 11.64; Al -2.99 1.04 11.64; Ir -1.50 -3.67 11.51; Ir 1.50 -3.67 11.51; Ir 1.50 2.15 -12.01; Ir -1.50 2.15 -12.01; Al 0.00 -2.75 -12.01; Ir 1.50 -0.89 12.31; Ir -1.50 -0.89 12.31; Al 2.99 -2.75 -12.01; Al -2.99 -2.75 -12.01; Ir 4.49 -3.67 11.51; Al 0.00 3.89 12.30; Ir 4.49 2.15 -12.01; Ir 4.49 -0.89 12.31; Al 2.99 3.89 12.30; Al -2.99 3.89 12.30"}, "run_times": ["relaxations with the learned potential PET-MAD, which propose the guest's sites, 3 runs (128 to 156 atoms): 36 to 201 s each on 16 vCPUs (AMD EPYC, Intel Xeon).", "r²SCAN relaxation, 9 runs (128 to 156 atoms): 139 to 415 s each on 8 vCPUs (AMD EPYC, Intel Xeon).", "r²SCAN single point, with a search for lower electronic states, in the DFT code, 5 runs (128 to 156 atoms): 34 to 92 s each on one H200.", "r²SCAN single point, with a search for lower electronic states, in the DFT code, 6 runs (128 to 156 atoms): 317 to 1,119 s each on 16 vCPUs (AMD EPYC).", "PBEsol stresses of the perfect crystal, for its lattice, in the DFT code (2 atoms): 8 s on 16 vCPUs (AMD EPYC).", "PBEsol single point, with a search for lower electronic states, in the DFT code, 3 runs (128 to 156 atoms): 86 to 405 s each on 16 vCPUs (AMD EPYC).", "PBEsol single point, with a search for lower electronic states, in the DFT code, 3 runs (128 to 156 atoms): 23 to 37 s each on one H200.", "RPBE stresses of the perfect crystal, for its lattice, in the DFT code (2 atoms): 8 s on 16 vCPUs (AMD EPYC).", "RPBE single point, with a search for lower electronic states, in the DFT code, 3 runs (128 to 156 atoms): 104 to 338 s each on 16 vCPUs (AMD EPYC).", "RPBE single point, with a search for lower electronic states, in the DFT code, 4 runs (128 to 156 atoms): 19 to 30 s each on one H200.", "r²SCAN relaxation, 5 runs (156 atoms): 204 to 414 s each on 16 vCPUs (AMD EPYC, Intel Xeon).", "r²SCAN relaxation (156 atoms): 17 s on one H200.", "PBEsol single point, with a search for lower electronic states, in the DFT code (156 atoms): 37 s on one H100.", "r²SCAN single point, with a search for lower electronic states, in the DFT code, 3 runs (128 to 432 atoms): 43 to 93 s each on one H100.", "r²SCAN relaxation (432 atoms): 20 s on one H100."]}